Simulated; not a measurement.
{"formula": "Ga2O3", "crystal": "α-Ga2O3", "space_group": "R-3c", "property": "how much a point defect lowers the lattice thermal conductivity", "of": {"defect": "Fe between the atoms", "charge": 2, "unpaired_electrons": 4, "masses_amu": {"Fe": 55.8}, "1e20_per_cm3_as_percent_of_the_atoms": 0.097}, "series": ["Defects between the atoms in α-Ga2O3, at a charge of +2, as scatterers of heat", "Fe between the atoms in α-Ga2O3, at each charge, as a scatterer of heat", "Fe between the atoms in different crystals, at a charge of +2, as a scatterer of heat"], "method": {"programs": "VASP 6.6.1 for the forces, phono3py 4.13 for three-phonon scattering and the Boltzmann equation, FourPhonon 1.3 for four-phonon scattering, and our own scripts for the sum over the three lowest branches, isotope scattering (by Tamura's formula), relaxations, force constants and T-matrix", "steps": ["The defect's spin and starting structure were taken from a separate search of ours in VASP, among several structures. By that search's energies in r²SCAN, set against HSE06's band edges, this is its stable charge for Fermi levels from 2.33 to 4.28 eV above the valence-band top, in a gap of 4.64 eV.", "It was relaxed in r²SCAN in supercells of 80 and 160 sites, and from r²SCAN's structure in HSE06 and in PBEsol in 80, each at that method's own lattice constants, in a uniform background charge, with its spin held. Its distances and stretching constants are given for the large supercell in r²SCAN, and for the small one in the other two. ", "In each of those, force constants were calculated for the guest and its first neighbours, and for any far-moved or spin-bearing atoms and their neighbours, by moves of ±0.02 Å, with symmetry used for equivalent atoms. In r²SCAN's small supercell that was done for the nearest 21 atoms, out to about the second neighbours, and every method takes the outer ones' part from there. HSE06 and PBEsol take the change from the small supercell to the large one from r²SCAN. Further out, to about 8 Å, the change in the force constants comes from the defect's strain and the pure crystal's third-order constants.", "Each phonon's rate of scattering is the T-matrix's, which holds to all orders for one defect in an endless crystal (after Mingo and others, 2010). It's averaged over the defect's orientations, multiplied by the concentration, and added to the phonon's other rates. A rate that is given for a frequency is a weighted mean over the phonons within about 12% of it, each scaled to it as the fourth power (or within about 20% and as the square, for the pure crystal's). So near a sharp resonance it can be far from the rate at that very frequency. Mass and bonds interfere, so their separate parts don't add up to the whole. A resonance here is a frequency at which one scattering channel's phase shift rises through an odd multiple of π/2, where that channel scatters as strongly as it can. It may be sharp or very broad, and is counted only if the shift goes on by at least 0.1π before it falls back. The shifts are found with the crystal's spectrum smoothed over about 0.2% of its highest frequency, so a resonance that needs a sharper feature of that spectrum, such as a flat band's edge, isn't counted. In 200 tests on coarser grids of frequencies and wavevectors, 96% gave the same result within 3%. In the others the lowest resonance moved by up to 60%, or was found on only one grid.", "The pure crystal was relaxed in each method, at 0 K and with no thermal expansion. HSE06's was relaxed in r²SCAN with the hybrid's change in the forces and stress added, as found in a supercell of 80 atoms.", "Its harmonic force constants come from moving each atom by ±0.02 Å, in r²SCAN in a supercell of 160 atoms. HSE06's and PBEsol's are those, plus the method's own difference from r²SCAN in 80 atoms. Each supercell has one k-point, away from Γ, and a cutoff of 420 eV. The dipoles' long-range part has VASP's Born charges in PBEsol, and the electronic permittivity in r²SCAN from our DFT code. It's multiplied by 1.05 in HSE06 and 0.90 in PBEsol, as fitted to their distant force constants.", "Its third- and fourth-order constants were fitted to the forces in small, randomly shaken supercells, in r²SCAN and in PBEsol. HSE06 has no fit of its own. It takes r²SCAN's, with the third order multiplied by 0.96, the ratio of the two methods' cubic forces in one shaken supercell.", "The conductivity is the lattice's alone, with three-phonon, four-phonon and natural isotope scattering, and is a mean over directions unless one is named. Relaxation times were summed over a mesh of 2,535 wavevectors, except in the three lowest branches, which our own script summed over 6,000 distinct ones that crowd towards Γ. There the three- and four-phonon rates are interpolated, with the three-phonon ones near Γ calculated on meshes two and four times as fine. For longer waves than were calculated, both are taken to fall as the square of the frequency. What the full solution of the Boltzmann equation adds to the relaxation times' result was taken from a mesh of 441 wavevectors, and the tunnelling between branches was added."], "known_error": "This method missed our pass mark against measurements at 300 K. For 11 impurities that give few free carriers, r²SCAN's added thermal resistivity is typically off by a factor of 1.6, either way, where the mark was 1.5. The worst three are off by 2.5 to 3, and the conductivity itself typically by 22%. Of 21 pairs of their samples that differ clearly, 15 are in the right order. A twelfth impurity gave no result. No oxide or interstitial is in that check. It's much worse for dopants that give free carriers. For five in Si, 3C-SiC and GaN, the measured added resistivity is typically four times r²SCAN's, and can be far more, probably because the carriers' own scattering is left out. So these values aren't those of a crystal with that many free carriers. The change in the force constants is cut off beyond the nearest atoms, in every method alike. Against r²SCAN's own forces for a frozen sound wave, on ten dopants, that put the bonds' part of the scattering off by about 10% in the middle of the acoustic band, and by a typical factor of 1.5 (2.7 at worst) at the lowest frequencies tested, either way. Against published calculations of 12 defects, r²SCAN's added resistivity is within 40% for nine. For three shallow dopants it's about two to four times smaller than theirs, which we haven't explained."}, "results": {"r²SCAN": {"mean_conductivity_at_300_K_without_free_carriers_W_per_m_K": {"pure": 16.2, "1e17 per cm³": 16.2, "1e18 per cm³": 16.1, "1e19 per cm³": 15.5, "1e20 per cm³": 12.3, "1e21 per cm³": 6.49}, "defects_per_cm3_that_lower_it_by": {"a tenth": 2.9e+19, "half": 5.2e+20}, "with_1e20_defects_per_cm3": {"fall_at_300_K_percent": 24, "added_thermal_resistivity_at_300_K_m_K_per_kW": 19, "conductivity_at_300_K_with_part_of_the_scattering_W_per_m_K": {"the change of the bonds alone, as if the guest had no mass": 12.4}, "other_conductivities_W_per_m_K": {"across c, at 300 K": {"pure": 16.4, "with_defects": 12.6}, "along c, at 300 K": {"pure": 15.7, "with_defects": 11.9}, "at 200 K": {"pure": 28.0, "with_defects": 18.4}, "at 400 K": {"pure": 11.6, "with_defects": 9.49}, "at 600 K": {"pure": 7.45, "with_defects": 6.59}, "with boundaries that limit free paths to 20 nm, at 300 K": {"pure": 5.98, "with_defects": 4.92}, "with boundaries that limit free paths to 100 nm, at 300 K": {"pure": 9.24, "with_defects": 6.99}, "with boundaries that limit free paths to 1000 nm, at 300 K": {"pure": 13.1, "with_defects": 9.64}}, "below_which_half_of_the_heat_is_carried_by_relaxation_times_at_300_K": {"frequency_THz": {"pure": 2.6}, "free_path_nm": {"pure": 65}}, "mean_scattering_rates_of_phonons_at_300_K_per_ns": {"1.5 THz": {"by_the_defects": 6.8, "by_their_bonds_alone": 6.6, "in_the_pure_crystal": 40}, "2 THz": {"by_the_defects": 27, "by_their_bonds_alone": 25, "in_the_pure_crystal": 70}, "3 THz": {"by_the_defects": 200, "by_their_bonds_alone": 170, "in_the_pure_crystal": 180}, "4 THz": {"by_the_defects": 150, "by_their_bonds_alone": 160, "in_the_pure_crystal": 370}, "6 THz": {"by_the_defects": 150, "by_their_bonds_alone": 130, "in_the_pure_crystal": 420}, "8 THz": {"by_the_defects": 200, "by_their_bonds_alone": 230, "in_the_pure_crystal": 850}}}, "lowest_resonance": {"frequency_THz": 2.7}, "the_guest's_neighbours": [{"to": "6 O", "distance_Å": 2.06, "stretching_constant_eV_per_Å2": 5.5}, {"to": "2 Ga", "distance_Å": 2.31, "stretching_constant_eV_per_Å2": 9.0}], "principal_stiffnesses_against_moving_that_atom_alone_eV_per_Å2": {"Fe": [16.1, 16.1, 18.3]}}, "HSE06": {"mean_conductivity_at_300_K_without_free_carriers_W_per_m_K": {"pure": 14.6, "1e17 per cm³": 14.6, "1e18 per cm³": 14.5, "1e19 per cm³": 14.1, "1e20 per cm³": 11.4, "1e21 per cm³": 6.1}, "defects_per_cm3_that_lower_it_by": {"a tenth": 3.3e+19, "half": 5.8e+20}, "with_1e20_defects_per_cm3": {"fall_at_300_K_percent": 22, "added_thermal_resistivity_at_300_K_m_K_per_kW": 19, "conductivity_at_300_K_with_part_of_the_scattering_W_per_m_K": {"the change of the bonds alone, as if the guest had no mass": 11.4}, "other_conductivities_W_per_m_K": {"across c, at 300 K": {"pure": 14.7, "with_defects": 11.5}, "along c, at 300 K": {"pure": 14.4, "with_defects": 11.2}, "at 200 K": {"pure": 24.8, "with_defects": 16.8}, "at 400 K": {"pure": 10.4, "with_defects": 8.74}, "at 600 K": {"pure": 6.83, "with_defects": 6.11}, "with boundaries that limit free paths to 20 nm, at 300 K": {"pure": 5.68, "with_defects": 4.75}, "with boundaries that limit free paths to 100 nm, at 300 K": {"pure": 8.57, "with_defects": 6.65}, "with boundaries that limit free paths to 1000 nm, at 300 K": {"pure": 11.9, "with_defects": 9.0}}, "below_which_half_of_the_heat_is_carried_by_relaxation_times_at_300_K": {"frequency_THz": {"pure": 2.6}, "free_path_nm": {"pure": 58}}, "mean_scattering_rates_of_phonons_at_300_K_per_ns": {"1.5 THz": {"by_the_defects": 7.7, "by_their_bonds_alone": 7.5, "in_the_pure_crystal": 47}, "2 THz": {"by_the_defects": 29, "by_their_bonds_alone": 29, "in_the_pure_crystal": 82}, "3 THz": {"by_the_defects": 220, "by_their_bonds_alone": 170, "in_the_pure_crystal": 220}, "4 THz": {"by_the_defects": 150, "by_their_bonds_alone": 160, "in_the_pure_crystal": 420}, "6 THz": {"by_the_defects": 150, "by_their_bonds_alone": 130, "in_the_pure_crystal": 470}, "8 THz": {"by_the_defects": 200, "by_their_bonds_alone": 220, "in_the_pure_crystal": 980}}}, "lowest_resonance": {"frequency_THz": 3.1}, "the_guest's_neighbours": [{"to": "6 O", "distance_Å": 2.05, "stretching_constant_eV_per_Å2": 5.8}, {"to": "2 Ga", "distance_Å": 2.33, "stretching_constant_eV_per_Å2": 8.8}], "principal_stiffnesses_against_moving_that_atom_alone_eV_per_Å2": {"Fe": [16.9, 16.9, 20.4]}}, "PBEsol": {"mean_conductivity_at_300_K_without_free_carriers_W_per_m_K": {"pure": 15.1, "1e17 per cm³": 15.1, "1e18 per cm³": 15.0, "1e19 per cm³": 14.5, "1e20 per cm³": 11.4, "1e21 per cm³": 5.96}, "defects_per_cm3_that_lower_it_by": {"a tenth": 2.8e+19, "half": 4.9e+20}, "with_1e20_defects_per_cm3": {"fall_at_300_K_percent": 24, "added_thermal_resistivity_at_300_K_m_K_per_kW": 21, "conductivity_at_300_K_with_part_of_the_scattering_W_per_m_K": {"the change of the bonds alone, as if the guest had no mass": 11.4}, "other_conductivities_W_per_m_K": {"across c, at 300 K": {"pure": 15.4, "with_defects": 11.7}, "along c, at 300 K": {"pure": 14.4, "with_defects": 10.8}, "at 200 K": {"pure": 26.0, "with_defects": 16.9}, "at 400 K": {"pure": 10.8, "with_defects": 8.77}, "at 600 K": {"pure": 6.99, "with_defects": 6.14}, "with boundaries that limit free paths to 20 nm, at 300 K": {"pure": 5.72, "with_defects": 4.72}, "with boundaries that limit free paths to 100 nm, at 300 K": {"pure": 8.75, "with_defects": 6.61}, "with boundaries that limit free paths to 1000 nm, at 300 K": {"pure": 12.3, "with_defects": 8.97}}, "below_which_half_of_the_heat_is_carried_by_relaxation_times_at_300_K": {"frequency_THz": {"pure": 2.5}, "free_path_nm": {"pure": 62}}, "mean_scattering_rates_of_phonons_at_300_K_per_ns": {"1.5 THz": {"by_the_defects": 9.3, "by_their_bonds_alone": 8.9, "in_the_pure_crystal": 43}, "2 THz": {"by_the_defects": 57, "by_their_bonds_alone": 34, "in_the_pure_crystal": 75}, "3 THz": {"by_the_defects": 200, "by_their_bonds_alone": 210, "in_the_pure_crystal": 200}, "4 THz": {"by_the_defects": 120, "by_their_bonds_alone": 130, "in_the_pure_crystal": 380}, "6 THz": {"by_the_defects": 140, "by_their_bonds_alone": 150, "in_the_pure_crystal": 420}, "8 THz": {"by_the_defects": 180, "by_their_bonds_alone": 210, "in_the_pure_crystal": 940}}}, "lowest_resonance": {"frequency_THz": 2.2}, "the_guest's_neighbours": [{"to": "6 O", "distance_Å": 2.06, "stretching_constant_eV_per_Å2": 4.8}, {"to": "2 Ga", "distance_Å": 2.32, "stretching_constant_eV_per_Å2": 8.8}], "principal_stiffnesses_against_moving_that_atom_alone_eV_per_Å2": {"Fe": [14.0, 14.0, 16.6]}}}, "agreement": "At 300 K, 1e20 of these defects per cm³ lower the mean conductivity by 24% in r²SCAN, 22% in HSE06 and 24% in PBEsol. So the methods agree closely on the added resistivity, whose largest value is 1.12 times the smallest. The lowest resonance is at 2.7 THz in r²SCAN, 3.1 THz in HSE06 and 2.2 THz in PBEsol.", "structure": {"host": {"cell_in_Å": {"r²SCAN": {"a": 4.996, "c": 13.465}, "HSE06": {"a": 4.986, "c": 13.454}, "PBEsol": {"a": 5.004, "c": 13.452}}, "sites_in_r²SCAN": [["Ga", "12c", 0.0, 0.0, 0.1448], ["O", "18e", 0.3033, 0.0, 0.25]], "starting_structure": "a measured one from the Crystallography Open Database"}, "the_guest's_place_in_r²SCAN_as_fractions_of_the_cell": [0.667, 0.333, 0.333], "nearby_atoms_in_r²SCAN_in_Å_from_the_guest_with_x_along_a_and_y_in_the_plane_of_a_and_b": [["Fe", 0.0, 0.0, 0.0], ["O", 0.93, 1.45, 1.12], ["O", -1.72, 0.08, 1.12], ["O", 0.79, -1.53, 1.12], ["O", -0.93, -1.45, -1.12], ["O", -0.79, 1.53, -1.12], ["O", 1.72, -0.08, -1.12], ["Ga", 0.0, 0.0, 2.31], ["Ga", 0.0, 0.0, -2.31], ["Ga", 2.56, 1.49, -0.31], ["Ga", -2.57, 1.47, -0.31], ["Ga", 0.02, -2.96, -0.31], ["Ga", -2.56, -1.49, 0.31], ["Ga", -0.02, 2.96, 0.31], ["Ga", 2.57, -1.47, 0.31]]}, "notes": {"on all the methods": ["These values are for this defect alone, spread at random, with no clusters or precipitates. The higher concentrations may be far more than the crystal can dissolve.", "A charged defect comes with free carriers or with other defects that balance its charge, and their own scattering is left out, as is any heat that carriers conduct. For a shallow dopant, the free carriers can scatter more than the dopant does.", "The charge's pull on the ions is included only within the supercell. In 16 tests in r²SCAN, carrying it on to 11 Å by Coulomb's law typically raised the added resistivity by about 10% (from −4 to +21%), so it's probably a little low here, unless other charges screen that pull. The rates at the lowest frequencies typically rose by half, and at most nearly threefold, while some others fell. In 56 more tests it moved the lowest resonance by over 10% in about a tenth, and at most by a factor of two.", "Scattering by the defect's spin, or by its hopping between equivalent distortions, is left out.", "Spin–orbit coupling is left out.", "In r²SCAN, the added resistivity at 1e20 per cm³ changes by 1.4% without the finest mesh of wavevectors, by relaxation times, and by 0.19% if the second neighbours' own force constants come from the strain alone.", "One of the pure crystal's shear moduli can be found from its long waves in two ways, which elasticity requires to agree. As speeds of sound, they differ by 13% in r²SCAN, probably from errors in the supercell's most distant force constants. ", "The pure crystal's own force constants and scattering rates were calculated once beforehand, in 842 core-hours, which the runs below leave out.", "VASP prints its BRMIX warning once in a charged cell's first, rough run, since that starts from neutral atoms' density. That one is harmless."]}, "run_times": ["r²SCAN relaxation in VASP, 2 runs (81 atoms): 530 to 1,626 s each on 16 vCPUs (AMD EPYC, Intel Xeon).", "r²SCAN force constants in VASP, 5 runs (81 atoms): 1,798 to 2,510 s each on 16 vCPUs (AMD EPYC, Intel Xeon).", "the change in the force constants, and the supercell's stability, 4 runs: 1 to 3 s each on 4 vCPUs (AMD EPYC).", "r²SCAN relaxation in VASP (161 atoms): 3,276 s on 32 vCPUs (AMD EPYC).", "r²SCAN force constants in VASP, 4 runs (161 atoms): 3,628 to 4,842 s each on 32 vCPUs (AMD EPYC, Intel Xeon).", "the T-matrix, and the Boltzmann equation in phono3py, 3 runs: 206 to 269 s each on 16 vCPUs (AMD EPYC, Intel Xeon).", "the scattering's phase shifts, for any resonances, 3 runs: 84 to 88 s each on 16 vCPUs (AMD EPYC, Intel Xeon).", "HSE06 relaxation in VASP (81 atoms): 2,354 s on 32 vCPUs (Intel Xeon).", "HSE06 single point, with the orbitals' phases, in VASP (81 atoms): 1,189 s on 32 vCPUs (AMD EPYC).", "HSE06 force constants in VASP, 4 runs (81 atoms): 5,154 to 9,685 s each on 32 vCPUs (AMD EPYC).", "PBEsol relaxation in VASP (81 atoms): 508 s on 16 vCPUs (AMD EPYC).", "PBEsol force constants in VASP (81 atoms): 3,958 s on 16 vCPUs (AMD EPYC)."]}